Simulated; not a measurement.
{"formula": "LuC2", "space_group": "I4/mmm", "property": "optical response and colour of a metal", "method": {"name": "r²SCAN", "program": "dft", "known_error": "In our tests on 21 metals, its reflectance near 633 nm missed the measured one by 4 percentage points in the median, but by 19 to 28 in copper, TiN and AuAl₂, and in an earlier test by 38 in VN."}, "notes": ["The spectrum is that of independent particles, without local fields or spin–orbit coupling. The free electrons' damping isn't calculated, but taken as 0.1 eV. The transitions between bands are smeared by 0.1 eV, and their lifetimes, which would smooth peaks and dips, are left out.", "A reflectance is a flat surface's at normal incidence, and the colour is that of its mirror reflection in daylight. They and ε are means over polarisations. The film is free-standing and has that mean ε, and the sunlight is AM1.5G. The sphere is far smaller than the wavelength, and a value for a range is a mean over photon energy.", "The lowest plasmon is taken as the first energy at which ε₁ rises through zero with an ε₂ under 2, or under 5 if that zero is sharp. The strongest peak of energy loss can lie far higher."], "caution": "The crystal's structure or ground state is in some doubt; see the notes after the results.", "structure": {"cell": {"a": 3.557, "c": 6.021}, "sites": [["Lu", "2a", 0, 0, 0], ["C", "4e", 0, 0, 0.3922]], "relaxed_in": "r²SCAN", "starting_structure": "a calculated one from the Materials Project"}, "values": {"unscreened_plasma_energy_of_free_electrons_eV": 7.44, "least_unscreened_plasma_energy_over_polarisations_eV": 6.87, "polarisation_of_plasmon_and_onset": "along c", "lowest_plasmon_eV": 3.42, "interband_onset_eV": null, "width_of_clear_window_above_plasmon_eV": 0.53, "reflectance_percent": {"450 nm": 80, "550 nm": 93, "633 nm": 95, "650 nm": 95}, "permittivity_at_633_nm": {"ε1": -9.8, "ε2": 0.82}, "interband_ε2": {"0.5 eV": 1.7, "0.75 eV": 0.5, "1 eV": 0.24, "1.25 eV": 0.15, "1.5 eV": 0.11, "2 eV": 0.08, "3 eV": 0.08, "5 eV": 3.0}, "plasmonic_quality_−ε1/ε2_at_633_nm": 12, "colour_CIELAB": {"L*": 97, "a*": -4, "b*": 11, "C*": 12}, "sunlight_absorbed_by_an_opaque_piece_percent": 11, "daylight_through_a_10_nm_film_percent": 80, "width_of_hyperbolic_range_eV": 0.32, "absorption_of_a_small_sphere_in_water_um2_per_um3": {"400 to 700 nm": 79, "700 to 1350 nm": 0.96}, "mean_interband_ε2_from_800_to_2500_nm": 0.39}, "ground_state": {"method": "r²SCAN", "program": "dft", "energy_above_hull_meV_per_atom": 102, "magnetic_order": "none"}, "notes_on_the_results": {"notes": ["The free electrons' plasma energy is 7.44 eV (6.9 across c and 8.5 along c). The plasmon is given for light polarised along c, where the crystal conducts best. With the transitions between bands, the lowest plasmon lies at 3.42 eV, where that polarisation's ε₁ rises through zero and ε₂, with the free electrons' part, is 0.47. By axis, the lowest plasmons are: 2.95 eV across c and 3.42 eV along c.", "For light polarised along c, the ε₂ of the transitions between bands is already over 1 at 0.3 eV, the lowest energy that is looked at, so no onset is given. But it falls under 1 higher up. Counting only energies below 5 eV, it stays there longest from 0.39 eV, and that stretch ends at 3.95 eV. It stays under 1 from the plasmon up to 3.95 eV, which is a clear window of 0.53 eV.", "At 633 nm, depending on the polarisation, it reflects 94% across c and 97% along c, a contrast of 2 points by the unrounded values.", "Between 0.5 and 5 eV, a small sphere of it in water absorbs with its most prominent peak at 2.37 eV, where its cross-section for each volume is 381 μm² per μm³ and ε is −3.6 + 0.45i for the polarisation that absorbs most. The sphere's plasmon needs ε₁ near −3.5 and a small ε₂.", "From 3.01 eV to 3.33 eV the crystal is hyperbolic: ε₁ is negative for one polarisation and positive for another, and in both larger in size than ε₂. The loss matters least at 3.20 eV, where ε is 1.3 + 0.34i across c and −1.2 + 0.30i along c. Its lower end is set by the positive ε₁, and just beyond it ε is 0.25 + 0.28i across c. Its upper end is set by the negative ε₁, and just beyond it ε is −0.39 + 0.40i along c.", "The remaining notes are on the crystal's structure and ground state.", "Learned potentials relaxed some other structures of this formula and put them higher, and DFT didn't calculate them, so one may still be lower."]}, "run_times": {"this_property": ["r²SCAN single point with independent-particle optics (3 atoms, 12×12×12 k-mesh, 18 empty bands): 2.1 min on 4 vCPUs (AMD EPYC)."]}}